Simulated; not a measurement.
{"series": "Wet etching by H₂O₂, keeping its O–O bond, with 3 further water molecules: Si(OH)₃ bound to SiH₃ through a bridge", "what_changes": "the bridge", "about": "These values are gathered from the members' own records, and the series may have further members that aren't given here. A pair of members is compared in the methods that have both. The methods disagree on it if two put it in opposite orders, each by more than any stated margin, and it's otherwise too close to tell if one is within that margin. Signs are counted likewise. A percentage is null where the mean size is within the margin. Agreement between methods doesn't show that they're right.", "quantities": [{"quantity": "the free-energy barrier at 25 °C, in kJ/mol, as the largest rise from the separate reactants, their complex or an intermediate", "methods_and_checks": ["Each cluster is a free molecule, whose name gives the bond that breaks after a dash, or as atoms 1 and 2 of its SMILES, and one step's rate isn't a film's etch rate. The functionals' values are def2-TZVPD single points by PySCF 2.15.1, in SMD water unless another continuum is named, on B3LYP-D4's structures, which a learned potential proposed, and with B3LYP-D4's vibrations. Any CCSD(T) is Psi4 1.11's DLPNO, with MP2's correction to the basis limit and ωB97M-V's solvation. The separate reactants are the cluster alone, and the etchant with its waters, each at 1 mol/L but for water, which is pure. Every method's barrier is along the path whose top is the lowest found by ωB97M-V, though it may start from a minimum beside that path, and every method's highest free energy is on that same path, which needn't be the lowest by the other methods. These calculations missed their check against measurements. ωB97M-V's barriers are 13 kJ/mol (17%) off on average for molecules in water, and order 49 of 53 clearly different pairs rightly, but its differences are about as far off as the measured ones are large. Against films' etch rates it's 27 kJ/mol (30%) off for Si, Ge and their compounds, and 44 (54%) too low for metals' oxides. It orders only 24 of 35 clear pairs of films rightly, and wrongly makes nitride faster than silica in dilute HF, and Ge slower than Si in H₂O₂."], "members": [{"member": "Si(OH)₃–OSiH₃", "note": "Associative.", "ωB97M-V": 89.8, "PBE0-D3(BJ)": 94.7, "r²SCAN-D4": 85.5, "LC-ωPBE-D3(BJ)": 97.7, "CCSD(T)": 98.2, "ωB97M-V in C-PCM": 88.4}, {"member": "Si(OH)₃–NHSiH₃", "note": "Associative.", "ωB97M-V": 90.4, "PBE0-D3(BJ)": 84.2, "r²SCAN-D4": 73.3, "LC-ωPBE-D3(BJ)": 89.3, "ωB97M-V in C-PCM": 94.4}, {"member": "Si(OH)₃–N(SiH₃)₂", "note": "Associative.", "ωB97M-V": 102.1, "PBE0-D3(BJ)": 97.2, "r²SCAN-D4": 84.8, "LC-ωPBE-D3(BJ)": 101.7, "ωB97M-V in C-PCM": 106.3}], "agreement": {"margin": 4.0, "all methods": {"on_each_member's_sign": {"agree": 3, "disagree": 0}, "on_each_pair's_order": {"agree": 1, "disagree": 1, "too_close_to_tell": 1}}, "PBE0-D3(BJ) against ωB97M-V": {"on_each_member's_sign": {"agree": 3, "disagree": 0}, "on_each_pair's_order": {"agree": 1, "disagree": 0, "too_close_to_tell": 2}, "mean_difference": -2.07, "mean_absolute_difference_as_percent_of_the_mean_size": 5.7, "mean_absolute_difference_in_changes_between_members_as_percent_of_their_mean_size": 90.2}, "r²SCAN-D4 against ωB97M-V": {"on_each_member's_sign": {"agree": 3, "disagree": 0}, "on_each_pair's_order": {"agree": 1, "disagree": 0, "too_close_to_tell": 2}, "mean_difference": -12.9, "mean_absolute_difference_as_percent_of_the_mean_size": 13.7, "mean_absolute_difference_in_changes_between_members_as_percent_of_their_mean_size": 105.7}, "LC-ωPBE-D3(BJ) against ωB97M-V": {"on_each_member's_sign": {"agree": 3, "disagree": 0}, "on_each_pair's_order": {"agree": 1, "disagree": 0, "too_close_to_tell": 2}, "mean_difference": 2.13, "mean_absolute_difference_as_percent_of_the_mean_size": 3.3, "mean_absolute_difference_in_changes_between_members_as_percent_of_their_mean_size": 73.2}, "ωB97M-V in C-PCM against ωB97M-V": {"on_each_member's_sign": {"agree": 3, "disagree": 0}, "on_each_pair's_order": {"agree": 2, "disagree": 0, "too_close_to_tell": 1}, "mean_difference": 2.27, "mean_absolute_difference_as_percent_of_the_mean_size": 3.4, "mean_absolute_difference_in_changes_between_members_as_percent_of_their_mean_size": 45.5}}}, {"quantity": "the path's highest free energy above the separate reactants at 25 °C, in kJ/mol", "methods_and_checks": ["Each cluster is a free molecule, whose name gives the bond that breaks after a dash, or as atoms 1 and 2 of its SMILES, and one step's rate isn't a film's etch rate. The functionals' values are def2-TZVPD single points by PySCF 2.15.1, in SMD water unless another continuum is named, on B3LYP-D4's structures, which a learned potential proposed, and with B3LYP-D4's vibrations. Any CCSD(T) is Psi4 1.11's DLPNO, with MP2's correction to the basis limit and ωB97M-V's solvation. The separate reactants are the cluster alone, and the etchant with its waters, each at 1 mol/L but for water, which is pure. Every method's barrier is along the path whose top is the lowest found by ωB97M-V, though it may start from a minimum beside that path, and every method's highest free energy is on that same path, which needn't be the lowest by the other methods. These calculations missed their check against measurements. ωB97M-V's barriers are 13 kJ/mol (17%) off on average for molecules in water, and order 49 of 53 clearly different pairs rightly, but its differences are about as far off as the measured ones are large. Against films' etch rates it's 27 kJ/mol (30%) off for Si, Ge and their compounds, and 44 (54%) too low for metals' oxides. It orders only 24 of 35 clear pairs of films rightly, and wrongly makes nitride faster than silica in dilute HF, and Ge slower than Si in H₂O₂."], "members": [{"member": "Si(OH)₃–OSiH₃", "ωB97M-V": 89.8, "PBE0-D3(BJ)": 94.7, "r²SCAN-D4": 85.5, "LC-ωPBE-D3(BJ)": 97.7, "CCSD(T)": 98.2, "ωB97M-V in C-PCM": 88.4}, {"member": "Si(OH)₃–NHSiH₃", "ωB97M-V": 90.4, "PBE0-D3(BJ)": 84.2, "r²SCAN-D4": 73.3, "LC-ωPBE-D3(BJ)": 89.3, "ωB97M-V in C-PCM": 94.4}, {"member": "Si(OH)₃–N(SiH₃)₂", "ωB97M-V": 102.1, "PBE0-D3(BJ)": 97.2, "r²SCAN-D4": 84.8, "LC-ωPBE-D3(BJ)": 101.7, "ωB97M-V in C-PCM": 106.3}], "agreement": {"margin": 4.0, "all methods": {"on_each_member's_sign": {"agree": 3, "disagree": 0}, "on_each_pair's_order": {"agree": 1, "disagree": 1, "too_close_to_tell": 1}}, "PBE0-D3(BJ) against ωB97M-V": {"on_each_member's_sign": {"agree": 3, "disagree": 0}, "on_each_pair's_order": {"agree": 1, "disagree": 0, "too_close_to_tell": 2}, "mean_difference": -2.07, "mean_absolute_difference_as_percent_of_the_mean_size": 5.7, "mean_absolute_difference_in_changes_between_members_as_percent_of_their_mean_size": 90.2}, "r²SCAN-D4 against ωB97M-V": {"on_each_member's_sign": {"agree": 3, "disagree": 0}, "on_each_pair's_order": {"agree": 1, "disagree": 0, "too_close_to_tell": 2}, "mean_difference": -12.9, "mean_absolute_difference_as_percent_of_the_mean_size": 13.7, "mean_absolute_difference_in_changes_between_members_as_percent_of_their_mean_size": 105.7}, "LC-ωPBE-D3(BJ) against ωB97M-V": {"on_each_member's_sign": {"agree": 3, "disagree": 0}, "on_each_pair's_order": {"agree": 1, "disagree": 0, "too_close_to_tell": 2}, "mean_difference": 2.13, "mean_absolute_difference_as_percent_of_the_mean_size": 3.3, "mean_absolute_difference_in_changes_between_members_as_percent_of_their_mean_size": 73.2}, "ωB97M-V in C-PCM against ωB97M-V": {"on_each_member's_sign": {"agree": 3, "disagree": 0}, "on_each_pair's_order": {"agree": 2, "disagree": 0, "too_close_to_tell": 1}, "mean_difference": 2.27, "mean_absolute_difference_as_percent_of_the_mean_size": 3.4, "mean_absolute_difference_in_changes_between_members_as_percent_of_their_mean_size": 45.5}}}, {"quantity": "the free energy of the whole reaction with the neutral reagent, between separate molecules with no explicit water at 25 °C, in kJ/mol", "methods_and_checks": ["Each cluster is a free molecule, whose name gives the bond that breaks after a dash, or as atoms 1 and 2 of its SMILES, and one step's rate isn't a film's etch rate. The functionals' values are def2-TZVPD single points by PySCF 2.15.1, in SMD water unless another continuum is named, on B3LYP-D4's structures, which a learned potential proposed, and with B3LYP-D4's vibrations. Any CCSD(T) is Psi4 1.11's DLPNO, with MP2's correction to the basis limit and ωB97M-V's solvation. The separate reactants are the cluster alone, and the etchant with its waters, each at 1 mol/L but for water, which is pure.", "Against eight measured equilibria, ωB97M-V's net reactions are 28 kJ/mol (109%) too favourable for the four in which HF replaces a borate's OH, and 6 (47%) off on average for the rest."], "members": [{"member": "Si(OH)₃–OSiH₃", "ωB97M-V": 28.5, "PBE0-D3(BJ)": 30.2, "r²SCAN-D4": 25.7, "LC-ωPBE-D3(BJ)": 32.7, "CCSD(T)": 29.8, "ωB97M-V in C-PCM": 28.2}, {"member": "Si(OH)₃–NHSiH₃", "ωB97M-V": -13.7, "PBE0-D3(BJ)": -10.0, "r²SCAN-D4": -18.6, "LC-ωPBE-D3(BJ)": -7.4, "CCSD(T)": -13.6, "ωB97M-V in C-PCM": -18.7}, {"member": "Si(OH)₃–N(SiH₃)₂", "ωB97M-V": -15.9, "PBE0-D3(BJ)": -12.1, "r²SCAN-D4": -21.3, "LC-ωPBE-D3(BJ)": -8.1, "CCSD(T)": -16.7, "ωB97M-V in C-PCM": -19.2}], "agreement": {"margin": 4.0, "all methods": {"on_each_member's_sign": {"agree": 3, "disagree": 0}, "on_each_pair's_order": {"agree": 2, "disagree": 0, "too_close_to_tell": 1}}, "PBE0-D3(BJ) against ωB97M-V": {"on_each_member's_sign": {"agree": 3, "disagree": 0}, "on_each_pair's_order": {"agree": 2, "disagree": 0, "too_close_to_tell": 1}, "mean_difference": 3.07, "mean_absolute_difference_as_percent_of_the_mean_size": 15.8, "mean_absolute_difference_in_changes_between_members_as_percent_of_their_mean_size": 4.7}, "r²SCAN-D4 against ωB97M-V": {"on_each_member's_sign": {"agree": 3, "disagree": 0}, "on_each_pair's_order": {"agree": 2, "disagree": 0, "too_close_to_tell": 1}, "mean_difference": -4.37, "mean_absolute_difference_as_percent_of_the_mean_size": 22.5, "mean_absolute_difference_in_changes_between_members_as_percent_of_their_mean_size": 5.9}, "LC-ωPBE-D3(BJ) against ωB97M-V": {"on_each_member's_sign": {"agree": 3, "disagree": 0}, "on_each_pair's_order": {"agree": 2, "disagree": 0, "too_close_to_tell": 1}, "mean_difference": 6.1, "mean_absolute_difference_as_percent_of_the_mean_size": 31.5, "mean_absolute_difference_in_changes_between_members_as_percent_of_their_mean_size": 8.1}, "CCSD(T) against ωB97M-V": {"on_each_member's_sign": {"agree": 3, "disagree": 0}, "on_each_pair's_order": {"agree": 2, "disagree": 0, "too_close_to_tell": 1}, "mean_difference": 0.2, "mean_absolute_difference_as_percent_of_the_mean_size": 3.8, "mean_absolute_difference_in_changes_between_members_as_percent_of_their_mean_size": 4.7}, "ωB97M-V in C-PCM against ωB97M-V": {"on_each_member's_sign": {"agree": 3, "disagree": 0}, "on_each_pair's_order": {"agree": 2, "disagree": 0, "too_close_to_tell": 1}, "mean_difference": -2.87, "mean_absolute_difference_as_percent_of_the_mean_size": 14.8, "mean_absolute_difference_in_changes_between_members_as_percent_of_their_mean_size": 10.6}}}]}